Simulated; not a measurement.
{"formula": "BaSr2Al6", "space_group": "P6/mmm", "property": "electric field gradients and quadrupole couplings", "method": {"name": "r²SCAN", "program": "dft", "known_error": "In our tests on 74 crystals, 83 quadrupole couplings of various elements lay typically 10% from the measured ones, and within 25% four times in five, though small ones can be far off."}, "notes": ["The gradients are for atoms at rest. Vzz is the tensor's principal value of largest size. A coupling is the size of eQVzz/h, for the isotope's tabulated quadrupole moment Q (Stone, IAEA, INDC(NDS)-0833, 2021)."], "caution": "Some of these results are doubtful; see the notes after them.", "structure": {"cell": {"a": 7.83, "c": 4.994}, "sites": [["Ba", "1a", 0, 0, 0], ["Sr", "2c", "1/3", "2/3", 0], ["Al", "6k", 0.3357, 0, 0.5]], "relaxed_in": "r²SCAN", "starting_structure": "a calculated one from the Alexandria database"}, "values": {"sites": {"Ba": {"Vzz_1e21_V_per_m2": -4.45, "asymmetry": 0.0, "isotope": "137Ba", "quadrupole_coupling_size_MHz": 25.4, "highest_NQR_line_MHz": 12.7}, "Sr": {"Vzz_1e21_V_per_m2": -1.01, "asymmetry": 0.0, "isotope": "87Sr", "quadrupole_coupling_size_MHz": 7.43, "highest_NQR_line_MHz": 1.24}, "Al": {"Vzz_1e21_V_per_m2": 2.06, "asymmetry": 0.35, "Vzz_axis": "along c", "isotope": "27Al", "quadrupole_coupling_size_MHz": 7.3, "highest_NQR_line_MHz": 2.14}}}, "ground_state": {"method": "r²SCAN", "program": "dft", "energy_above_hull_meV_per_atom": 37, "magnetic_order": "none"}, "notes_on_the_results": {"notes": ["By Löwdin's projections, Al's p orbital along the axis of Vzz holds 0.78 electrons, and the two across it 0.78 each on average. These counts move charge from anions to cations, so they compare only between sites with like neighbours, and to about 0.03 electron. In our tests an imbalance of under 0.2 electron followed the gradient poorly.", "At Ba and Sr, a coarser mesh of k-points may change the gradient by up to a quarter, or by 0.04 × 10²¹ V/m² where it is small."]}, "run_times": {"this_property": ["r²SCAN single point with electric field gradients (9 atoms, 2,057 k-points): 11 s on 16 vCPUs (AMD EPYC).", "r²SCAN single point with electric field gradients (9 atoms, 832 k-points): 16 s on 4 vCPUs (AMD EPYC).", "r²SCAN single point (9 atoms, 490 k-points): 16 s on 4 vCPUs (AMD EPYC).", "Together these used 5.1 vCPU-minutes."]}}